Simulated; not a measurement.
{"formula": "SrMnO3", "space_group": "P6_3mc", "property": "effective masses", "method": {"name": "r²SCAN+U without spin–orbit coupling or phonons, as the bare bands' conductivity masses, averaged over each edge's carriers at 300 K", "program": "The DFT code and BoltzTraP2 26.3.1"}, "notes": ["A carrier's mass is the harmonic mean over directions.", "The distance to the next band is the least at one k-point, among the states within 0.1 eV of the edge.", "The masses are averaged over magnetic domains.", "The moments are held in their order, which a real crystal may have lost at 300 K. Another order, even of nearly the same energy, can halve or double a heavy mass.", "These masses can depend strongly on the U, and with the same U two codes differed by a quarter in one of our tests. Real carriers in such a crystal may hop as small polarons, which are left out.", "The remaining notes are on the crystal's structure and ground state.", "In our tests on oxides, the gap in r²SCAN with a U missed measured ones by 0.5 eV on average, and was about as often too wide as too narrow.", "r²SCAN+U can choose the wrong magnetic order, or give one to a crystal that really has none."], "caution": "Some of these results are doubtful; see the notes after them.", "values": {"electron_mass_mₑ": 3.6, "electron_masses_by_direction_mₑ": {"in the ab plane": 5.3, "along c": 2.2}, "electron_density_of_states_mass_mₑ": 3.3, "effective_density_of_conduction_states_at_300_K_per_cm3": 1.5e+20, "distance_to_the_next_conduction_band_of_its_spin_eV": 0.0, "hole_mass_mₑ": 2.0, "hole_masses_by_direction_mₑ": {"in the ab plane": 1.7, "along c": 2.9}, "hole_density_of_states_mass_mₑ": 2.0, "effective_density_of_valence_states_at_300_K_per_cm3": 7.1e+19, "distance_to_the_next_valence_band_of_its_spin_eV": 0.24}, "structure": {"cell": {"a": 5.479, "c": 4.846}, "sites": [["Sr", "2b", "1/3", "2/3", 0], ["Mn", "2a", 0, 0, 0.1644], ["O", "6c", 0.1536, 0.8464, 0.411]], "relaxed_in": "r²SCAN+U (U = 1.7 eV on Mn)", "starting_structure": "a calculated one from the Alexandria database"}, "ground_state": {"method": "r²SCAN+U", "program": "dft", "energy_above_hull_meV_per_atom": 49, "magnetic_order": "antiferromagnetic"}, "notes_on_the_results": {"notes": ["The magnetic cell is twice as large as the crystal's primitive cell. That folds the bands, so the next band can be the same one, brought from another wavevector.", "The remaining notes are on the crystal's structure and ground state.", "The crystal lies 49 meV per atom above another structure of this formula, one from the Materials Project in space group C222_1."], "on_the_method": {"known_error": "We have no test on magnets or on bands as narrow as its electrons', whose masses depend strongly on the functional and the U, and whose real carriers often hop as small polarons."}}, "run_times": {"this_property": ["r²SCAN+U single point with band energies, 5 runs (20 atoms, 150 k-points, spin-polarised): from 14 s (bands at 50 k-points) to 62 s (bands at 320 k-points) on 16 vCPUs (AMD EPYC), summing to 3.2 min.", "BoltzTraP2, band interpolation and Boltzmann transport (20 atoms, 20 bands, 272 irreducible k-points): 9 s on 4 vCPUs (AMD EPYC).", "Together these used 51 vCPU-minutes."]}}